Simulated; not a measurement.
{"material": "amorphous SiO₂/largely crystalline HfO₂ with an oxide layer of 75% Ga and 25% Ti", "family": "dipole layers between amorphous silica and largely crystalline hafnia", "design": {"dopant": "Ga", "codopant": "Ti", "share": 25}, "added_cations_1e14_per_cm2": {"Ga": 5.44, "Ti": 1.81}, "method": "Learned potentials made this structure. NEP89 quenched the two films, and PET-MAD relaxed them, and then, with every mass set to 25 u, melted the middle of the stack at 5000 K, held it at 3200 K for 4.5 ps, cooled it to 1400 K in 9 ps and then to 100 K, and relaxed it. r²SCAN at 500 eV (PAW, Γ point, dipole correction) then relaxed it for up to 12 steps, towards 0.12 eV/Å. Atoms tagged 0 stayed where the potentials put them, and those tagged 2 moved as one body. The undoped stacks' and crystalline oxides' values were calculated beforehand in the DFT code, with the same PAW files. A threshold shift is the vacuum step of a blank, which is the same stack with a layer of HfO₂, less this stack's.", "check_against_measurements": "This method missed its check: for six elements, differences between mean shifts were 0.32 V off, where 0.25 was allowed and predicting no change gives 0.44. That supports a large change's direction, and not its size. The other quantities are unchecked. No measured shift was compared for Ga. Measured with Ti alone, in other stacks: about +0.25 V for 1 nm of its oxide (Maeng et al., Applied Physics Letters 96, 082905, 2010).", "limits": "There is no silicon channel, gate metal or fixed charge, and the layer was put at the interface by hand. The potentials have no explicit long-range electrostatics. PET-MAD's energies favour large dipoles more than r²SCAN's do, so it probably exaggerates differences between layers. The slab's free faces can set its gap. The melt's height is fixed by an assumed volume for each oxide, which the added thickness mostly repeats.", "note": "This is one small glass. Its step scatters from glass to glass by 0.6 to 1.2 V, depending on the layer, so only the mean of many is a prediction. A state's shares are as the DFT code divides it among the atoms, and another division would give other shares.", "zero_of_the_shifts": "The blank only adds HfO₂ to HfO₂, which should shift nothing, yet its vacuum step lies 0.26 ± 0.05 V from that of the stack with no layer, for an unknown cause. So the zero of these shifts is unsure by about that much, and those from the blank were mostly more negative than the measured ones.", "threshold_shift_of_all_cells_V": {"mean": 0.077, "standard_error": 0.066, "cells": 128, "mean_from_the_stack_with_no_layer": 0.342}, "r2SCAN": {"vacuum_step_hafnia_less_silica_eV": -1.484, "slab_gap_eV": 3.376, "highest_filled_state_shares": {"Si": 0.0, "O": 0.95, "Hf": 0.03, "Ti": 0.0, "Ga": 0.03}, "lowest_empty_state_shares": {"Si": 0.0, "O": 0.19, "Hf": 0.05, "Ti": 0.76, "Ga": 0.0}, "threshold_shift_V": -0.348, "largest_force_left_eV_per_angstrom": 0.111, "dopants": {"Ga": {"effective_coordination_number": 4.25, "oxygen_bond_angstrom": 1.872, "share_of_its_oxygens_on_Si": 0.5, "share_of_its_oxygens_on_Hf": 0.45}, "Ti": {"effective_coordination_number": 4.29, "oxygen_bond_angstrom": 1.858, "share_of_its_oxygens_on_Si": 0.11, "share_of_its_oxygens_on_Hf": 0.67}}, "Si_O_Si_bridges": 42, "oxygens_on_one_Si": 12, "O_O_bonds": 0}, "structure_from_the_learned_potentials": {"cell_angstrom": [10.5, 10.5, 29.0], "elements": "Si O O O O Si O Si O O O O O O O O Si O O O O Si Si O Si Si Si Si O O O O O O O O O Si O O O Si Si O O O Si O Si Si Si Si O O Si O O O O O O O Si Si O O Si Si O Si O O Hf O O O Hf O O Hf O Hf Hf Hf O O O Hf Hf Hf O O O O O O O O O O O Hf O Hf Hf O O O Hf Hf O Hf O Hf O O O O O Hf Hf O O O O O Hf O O O O Hf Hf O Hf O O O O O O O Hf Hf Ti O Ga O O Ga O Ti O O O O O O Ga O Ga O O Ga Ga", "tags": "111110011001101000000000011101110111111111001001100110110110101100000001212111111121211212121212122122221121111111212222212221112212211122221222111111111111111111111", "positions_angstrom": [[1.569, 9.469, 11.487], [5.958, 3.09, 10.377], [4.953, 10.336, 12.942], [2.215, 7.98, 11.324], [4.01, 0.078, 10.489], [8.188, 0.898, 6.963], [1.486, 5.811, 5.314], [3.868, 0.524, 12.047], [1.381, 5.662, 12.434], [5.612, 6.841, 7.31], [10.018, 4.666, 8.573], [8.517, 3.617, 10.463], [9.371, 4.938, 12.932], [2.063, 1.444, 7.934], [8.688, 9.085, 10.545], [3.98, 1.221, 5.985], [5.26, 0.381, 6.556], [0.76, 6.857, 7.629], [5.217, 0.581, 8.157], [10.128, 4.132, 6.067], [8.543, 2.496, 7.29], [6.962, 6.324, 8.109], [1.515, 7.2, 6.223], [6.756, 0.891, 6.151], [4.861, 9.972, 9.265], [1.327, 6.611, 11.13], [9.714, 2.539, 10.875], [8.084, 1.133, 13.198], [9.312, 0.175, 5.989], [3.871, 2.119, 12.222], [6.555, 4.887, 12.027], [0.15, 9.339, 12.24], [3.102, 7.544, 6.437], [10.32, 7.139, 10.837], [9.077, 1.515, 11.937], [2.393, 10.403, 12.593], [6.251, 9.44, 9.896], [0.43, 4.402, 12.899], [1.494, 10.26, 10.099], [10.406, 1.725, 9.584], [6.722, 5.496, 9.489], [6.086, 6.127, 13.0], [1.259, 4.335, 6.027], [4.125, 8.691, 8.572], [1.721, 5.737, 9.833], [7.865, 5.227, 7.244], [2.407, 1.551, 6.304], [8.894, 7.553, 12.921], [8.871, 6.194, 13.801], [0.943, 5.465, 8.45], [9.067, 4.085, 7.322], [7.717, 9.16, 9.274], [4.702, 5.782, 13.764], [0.387, 9.993, 7.853], [9.529, 8.308, 11.658], [6.821, 2.151, 13.196], [1.448, 0.438, 5.608], [8.743, 1.302, 14.666], [6.061, 7.51, 12.214], [7.754, 7.709, 8.542], [0.412, 3.318, 11.681], [8.077, 10.421, 8.308], [7.024, 4.285, 10.521], [4.278, 5.448, 15.315], [0.643, 8.482, 5.67], [5.111, 9.277, 6.232], [0.287, 9.986, 6.23], [4.492, 8.036, 7.115], [2.027, 2.975, 5.57], [0.948, 0.635, 8.854], [1.867, 4.512, 7.53], [0.875, 3.984, 14.398], [8.505, 9.711, 22.148], [5.998, 1.203, 16.361], [4.624, 9.704, 23.634], [0.605, 0.292, 15.741], [7.874, 2.734, 17.716], [4.083, 8.523, 17.362], [4.19, 3.832, 15.417], [9.591, 4.568, 19.477], [5.435, 6.196, 16.248], [4.191, 7.991, 19.381], [0.67, 0.95, 23.245], [2.204, 0.886, 19.349], [7.39, 0.962, 21.864], [3.457, 0.512, 15.505], [0.752, 9.954, 19.63], [5.922, 0.957, 23.258], [7.516, 8.218, 18.892], [3.262, 6.195, 22.153], [3.452, 9.861, 20.101], [1.815, 9.697, 23.672], [8.912, 6.433, 19.972], [4.624, 6.199, 23.635], [3.464, 6.193, 20.059], [1.816, 6.194, 23.672], [9.564, 8.344, 18.253], [7.069, 6.211, 23.686], [1.819, 2.696, 23.671], [7.582, 4.517, 18.806], [4.674, 4.455, 21.67], [0.672, 7.948, 23.249], [4.67, 0.952, 21.672], [0.671, 4.447, 23.248], [5.056, 9.966, 16.244], [0.714, 2.079, 19.165], [4.627, 2.707, 23.627], [5.929, 6.853, 19.037], [0.816, 4.76, 16.251], [0.369, 7.688, 19.572], [0.695, 6.665, 17.057], [5.246, 0.714, 19.695], [6.716, 9.047, 17.262], [9.671, 0.751, 19.46], [9.917, 0.962, 21.661], [3.221, 2.592, 20.07], [9.922, 7.956, 21.665], [4.674, 7.947, 21.676], [9.874, 9.711, 23.619], [5.921, 4.457, 23.26], [8.507, 6.211, 22.153], [8.437, 9.736, 20.07], [7.392, 7.959, 21.868], [7.07, 2.708, 23.68], [7.067, 9.708, 23.677], [9.748, 4.006, 17.457], [2.764, 4.457, 19.285], [6.365, 2.032, 18.849], [2.143, 0.947, 21.857], [9.876, 6.205, 23.626], [8.791, 2.623, 19.9], [8.505, 2.712, 22.149], [3.26, 9.698, 22.155], [2.162, 7.894, 18.696], [4.788, 2.697, 16.889], [5.88, 9.388, 19.609], [9.919, 4.459, 21.664], [2.148, 7.946, 21.863], [7.392, 4.464, 21.869], [2.144, 4.447, 21.858], [8.909, 0.927, 17.562], [9.878, 2.707, 23.621], [5.923, 7.954, 23.262], [3.26, 2.699, 22.15], [1.984, 10.276, 14.789], [7.262, 6.189, 14.211], [6.875, 7.644, 15.893], [2.121, 3.918, 17.506], [7.761, 10.072, 12.934], [9.267, 0.048, 15.857], [3.906, 1.016, 18.128], [6.238, 5.35, 17.89], [2.126, 8.606, 15.263], [4.645, 4.353, 18.293], [7.821, 6.694, 17.205], [5.825, 8.728, 14.835], [0.892, 5.536, 19.539], [8.79, 8.771, 15.596], [2.414, 7.608, 16.786], [6.556, 3.753, 16.656], [9.562, 7.412, 16.564], [2.83, 5.998, 15.842], [9.725, 6.127, 15.157], [6.258, 9.116, 13.029], [5.571, 2.673, 12.083]]}, "structure_after_r2SCAN": {"cell_angstrom": [10.5, 10.5, 29.0], "elements": "Si O O O O Si O Si O O O O O O O O Si O O O O Si Si O Si Si Si Si O O O O O O O O O Si O O O Si Si O O O Si O Si Si Si Si O O Si O O O O O O O Si Si O O Si Si O Si O O Hf O O O Hf O O Hf O Hf Hf Hf O O O Hf Hf Hf O O O O O O O O O O O Hf O Hf Hf O O O Hf Hf O Hf O Hf O O O O O Hf Hf O O O O O Hf O O O O Hf Hf O Hf O O O O O O O Hf Hf Ti O Ga O O Ga O Ti O O O O O O Ga O Ga O O Ga Ga", "tags": "111110011001101000000000011101110111111111001001100110110110101100000001212111111121211212121212122122221121111111212222212221112212211122221222111111111111111111111", "positions_angstrom": [[1.597, 9.453, 11.466], [5.952, 2.95, 10.264], [4.961, 10.134, 12.879], [2.278, 7.978, 11.299], [4.009, 0.096, 10.468], [8.188, 0.898, 6.963], [1.486, 5.811, 5.314], [3.931, 0.475, 12.043], [1.412, 5.633, 12.358], [5.612, 6.841, 7.31], [10.018, 4.666, 8.573], [8.508, 3.524, 10.335], [9.421, 4.811, 12.724], [2.063, 1.444, 7.934], [8.748, 9.084, 10.482], [3.98, 1.221, 5.985], [5.26, 0.381, 6.556], [0.76, 6.857, 7.629], [5.217, 0.581, 8.157], [10.128, 4.132, 6.067], [8.543, 2.496, 7.29], [6.962, 6.324, 8.109], [1.515, 7.2, 6.223], [6.756, 0.891, 6.151], [4.861, 9.972, 9.265], [1.393, 6.611, 11.074], [9.719, 2.489, 10.78], [8.134, 1.031, 13.096], [9.312, 0.175, 5.989], [3.964, 2.052, 12.291], [6.544, 4.683, 11.926], [0.186, 9.281, 12.229], [3.102, 7.544, 6.437], [10.405, 7.156, 10.729], [9.14, 1.461, 11.865], [2.432, 10.381, 12.563], [6.258, 9.441, 9.907], [0.496, 4.317, 12.728], [1.492, 10.276, 10.106], [10.366, 1.693, 9.484], [6.704, 5.444, 9.455], [6.147, 5.991, 12.844], [1.259, 4.335, 6.027], [4.125, 8.691, 8.572], [1.795, 5.73, 9.79], [7.865, 5.227, 7.244], [2.407, 1.551, 6.304], [8.912, 7.432, 12.763], [8.946, 6.058, 13.613], [0.943, 5.465, 8.45], [9.067, 4.085, 7.322], [7.721, 9.163, 9.262], [4.761, 5.663, 13.59], [0.387, 9.993, 7.853], [9.575, 8.277, 11.578], [6.867, 2.028, 13.098], [1.448, 0.438, 5.608], [8.816, 1.175, 14.557], [6.156, 7.346, 12.014], [7.754, 7.709, 8.542], [0.479, 3.266, 11.487], [8.077, 10.421, 8.308], [7.008, 4.154, 10.383], [4.404, 5.242, 15.13], [0.643, 8.482, 5.67], [5.111, 9.277, 6.232], [0.287, 9.986, 6.23], [4.492, 8.036, 7.115], [2.027, 2.975, 5.57], [0.948, 0.635, 8.854], [1.867, 4.512, 7.53], [0.959, 3.812, 14.189], [8.737, 9.465, 21.897], [6.186, 0.968, 16.093], [4.856, 9.458, 23.383], [0.719, 0.153, 15.588], [8.068, 2.504, 17.427], [4.261, 8.294, 17.135], [4.344, 3.628, 15.184], [9.776, 4.333, 19.226], [5.569, 5.962, 16.06], [4.394, 7.746, 19.138], [0.902, 0.704, 22.994], [2.422, 0.626, 19.11], [7.622, 0.716, 21.614], [3.6, 0.408, 15.374], [0.959, 9.701, 19.414], [6.153, 0.711, 23.007], [7.702, 7.989, 18.668], [3.494, 5.949, 21.903], [3.679, 9.613, 19.855], [2.047, 9.451, 23.421], [9.105, 6.209, 19.713], [4.856, 5.953, 23.385], [3.671, 5.948, 19.809], [2.048, 5.948, 23.422], [9.747, 8.154, 18.007], [7.301, 5.965, 23.435], [2.051, 2.45, 23.421], [7.776, 4.27, 18.552], [4.906, 4.208, 21.42], [0.904, 7.702, 22.998], [4.902, 0.706, 21.422], [0.903, 4.201, 22.997], [5.205, 9.755, 16.016], [0.93, 1.792, 18.85], [4.859, 2.46, 23.376], [6.123, 6.608, 18.806], [0.981, 4.556, 16.052], [0.544, 7.46, 19.325], [0.835, 6.458, 16.855], [5.482, 0.473, 19.453], [6.858, 8.837, 17.046], [9.879, 0.512, 19.209], [10.149, 0.716, 21.41], [3.418, 2.343, 19.821], [10.153, 7.71, 21.414], [4.906, 7.701, 21.425], [10.106, 9.465, 23.368], [6.153, 4.211, 23.009], [8.739, 5.964, 21.903], [8.655, 9.49, 19.833], [7.624, 7.713, 21.617], [7.302, 2.462, 23.429], [7.299, 9.462, 23.426], [9.932, 3.766, 17.215], [2.968, 4.212, 19.044], [6.579, 1.792, 18.587], [2.375, 0.701, 21.606], [10.107, 5.959, 23.376], [9.019, 2.386, 19.663], [8.737, 2.465, 21.898], [3.492, 9.452, 21.904], [2.351, 7.651, 18.472], [4.967, 2.448, 16.628], [6.099, 9.141, 19.407], [10.151, 4.213, 21.414], [2.38, 7.7, 21.613], [7.624, 4.218, 21.619], [2.376, 4.201, 21.608], [9.067, 0.68, 17.349], [10.11, 2.461, 23.37], [6.155, 7.708, 23.012], [3.492, 2.453, 21.899], [2.125, 10.158, 14.675], [7.342, 6.017, 14.035], [6.991, 7.428, 15.697], [2.305, 3.7, 17.27], [7.806, 9.973, 12.804], [9.387, -0.158, 15.643], [4.146, 0.76, 17.899], [6.411, 5.097, 17.663], [2.289, 8.475, 15.116], [4.83, 4.093, 18.057], [7.988, 6.48, 16.968], [5.941, 8.488, 14.618], [1.081, 5.282, 19.293], [8.933, 8.579, 15.363], [2.569, 7.4, 16.582], [6.724, 3.528, 16.407], [9.716, 7.227, 16.334], [2.956, 5.796, 15.638], [9.851, 5.968, 14.928], [6.329, 8.966, 12.829], [5.626, 2.676, 12.035]]}, "run_times": ["melt and quench of 2 cells with the learned potential PET-MAD, 64 runs (165 atoms): 2,139 to 5,651 s each on 4 vCPUs (AMD EPYC, Intel Xeon).", "r²SCAN relaxation, 128 runs (165 atoms): 107 to 778 s each on 16 vCPUs (AMD EPYC, Intel Xeon).", "HSE06 single point, 4 runs (165 atoms): 545 to 797 s each on 16 vCPUs (AMD EPYC)."]}